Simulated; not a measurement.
{"formula": "CdIn2Se4", "space_group": "I-42m", "property": "electric field gradients and quadrupole couplings", "method": {"name": "r²SCAN+rVV10", "program": "dft", "known_error": "In our tests on 74 crystals, 83 quadrupole couplings of various elements lay typically 10% from the measured ones, and within 25% four times in five, though small ones can be far off."}, "notes": ["The gradients are for atoms at rest. Vzz is the tensor's principal value of largest size. A coupling is the size of eQVzz/h, for the isotope's tabulated quadrupole moment Q (Stone, IAEA, INDC(NDS)-0833, 2021).", "Spin–orbit coupling is left out, which can move the gradients at and beside In. In our tests it moved some heavy elements' by next to nothing, and Bi's in Bi₂Se₃ by over half.", "The remaining notes are on the crystal's structure and ground state.", "The gap in r²SCAN+rVV10 is typically 20 to 30% too narrow, by our tests."], "structure": {"cell": {"a": 5.789, "c": 11.852}, "sites": [["Cd", "2a", 0, 0, 0], ["In", "4d", 0, 0.5, 0.25], ["Se", "8i", 0.2226, 0.2226, 0.3845]], "relaxed_in": "r²SCAN+rVV10", "starting_structure": "a calculated one from the Materials Project"}, "values": {"sites": {"Cd": {"Vzz_1e21_V_per_m2": 0.66, "asymmetry": 0.0}, "In": {"Vzz_1e21_V_per_m2": -0.49, "asymmetry": 0.0, "Vzz_axis": "along c", "isotope": "115In", "quadrupole_coupling_size_MHz": 9.12, "highest_NQR_line_MHz": 1.52}, "Se": {"Vzz_1e21_V_per_m2": -16.1, "asymmetry": 0.52}}}, "ground_state": {"method": "r²SCAN+rVV10", "program": "dft", "energy_above_hull_meV_per_atom": 0, "magnetic_order": "none"}, "notes_on_the_results": {"notes": ["By Löwdin's projections, In's p orbital along the axis of Vzz holds 0.54 electrons, and the two across it 0.53 each on average. These counts move charge from anions to cations, so they compare only between sites with like neighbours, and to about 0.03 electron. In our tests an imbalance of under 0.2 electron followed the gradient poorly."]}, "run_times": {"this_property": ["r²SCAN+rVV10 single point with electric field gradients (7 atoms, 200 k-points): 28 s on 4 vCPUs (Intel Xeon).", "r²SCAN+rVV10 single point (7 atoms, 200 k-points): 20 s on 4 vCPUs (AMD EPYC).", "Together these used 3.2 vCPU-minutes."]}}